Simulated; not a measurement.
{"formula": "Sc3WC3", "space_group": "Cmcm", "property": "relaxed structure and formation energy", "method": {"name": "r²SCAN", "program": "dft", "known_error": "On alloys and other crystals with few anions or none in our tests, it missed measured formation enthalpies by 0.05 eV per atom and volumes by 1.5% on average. Its competing phases and elements may have used any of our builds. Put on one zero, their energies agreed within 0.13 meV per atom in nine of ten, but about one magnetic run in fifty ended in another state."}, "notes": ["A learned potential took the relaxation's first steps, and DFT finished it. No distortion of lower symmetry was looked for, except any that an order of spins or orbitals brings, so the crystal may be unstable against one.", "The values with spin–orbit coupling rest on a further run, with no atom moved. All the others leave it out.", "The hull is built from a list of measured and predicted phases of these elements, in the same method. Most of those were relaxed by a learned potential and then loosely by DFT, which in a few left the potential's cell as it was.", "In our tests the cohesive energies of 22 transition metals missed by 0.4 eV per atom on average, and a compound carries its elements' errors in proportion.", "The states at the Fermi level are averaged over about 0.1 eV.", "A label such as Sc1 counts that element's sites, in the structure's order.", "The formation energy is relative to hcp Sc (ferromagnetic in r²SCAN, unlike the real metal; the moments lower that metal by about 40 meV per Sc atom), bcc W and graphite.", "Our list of phases has no other structure of this formula, so none was compared."], "values": {"formation_energy_eV_per_atom": -0.538, "energy_above_hull_meV_per_atom": 52, "cohesive_energy_eV_per_atom": 6.67, "band_gap_eV": 0.0, "states_at_fermi_level_per_eV_per_atom": 0.56, "unenhanced_sommerfeld_coefficient_mJ_per_K2_per_mol_of_atoms": 1.31, "density_g_per_cm3": 5.97, "volume_Å3_per_atom": 14.1, "magnetic_order": "none", "formation_energy_with_spin_orbit_eV_per_atom": -0.533, "band_gap_with_spin_orbit_eV": 0.0, "states_at_fermi_level_with_spin_orbit_per_eV_per_atom": 0.54, "dimensions_of_bonding": 3, "is_polar": false, "nearest_neighbours_Å": {"W–C": 1.92, "Sc–C": 2.29}, "neighbours": {"Sc1": "5 C (1 at 2.29 and 4 at 2.38 Å), 2 W at 3.14 Å and 10 Sc at 3.21 to 3.33 Å", "Sc2": "5 C at 2.31 to 2.56 Å, 4 W (1 at 3.06, 2 at 3.14 and 1 at 3.47 Å) and 8 Sc at 3.22 to 3.50 Å", "W": "3 C (1 at 1.92 and 2 at 1.99 Å) and 10 Sc (2 at 3.06, 6 at 3.14 and 2 at 3.47 Å)", "C1": "1 W at 1.92 Å and 5 Sc (1 at 2.29, 2 at 2.33 and 2 at 2.38 Å)", "C2": "1 W at 1.99 Å and 5 Sc (1 at 2.31, 3 at 2.38 and 1 at 2.56 Å)"}, "lowest_mixture_of_other_formulas": [{"formula": "Sc2WC2", "space_group": "C2/c", "share_of_atoms": 0.556, "formation_energy_eV_per_atom": -0.574, "structure_is_from": "Alexandria"}, {"formula": "Sc4C3", "space_group": "I-43d", "share_of_atoms": 0.222, "formation_energy_eV_per_atom": -0.641, "structure_is_from": "the Materials Project"}, {"formula": "Sc5W2C7", "space_group": "Cmmm", "share_of_atoms": 0.222, "formation_energy_eV_per_atom": -0.579, "structure_is_from": "OQMD"}], "energy_above_that_mixture_meV_per_atom": 52}, "structure": {"cell": {"a": 8.589, "b": 9.673, "c": 4.752}, "sites": [["Sc", "4c", 0, 0.1114, 0.25], ["Sc", "8g", 0.229, 0.3817, 0.25], ["W", "4c", 0, 0.6767, 0.25], ["C", "4c", 0, 0.8751, 0.25], ["C", "8g", 0.2229, 0.6202, 0.25]], "relaxed_in": "r²SCAN", "before_relaxation": {"source": "a calculated one from the Alexandria database", "space_group": "Cmcm", "cell": {"a": 8.657, "b": 9.611, "c": 4.746}, "sites": [["Sc", "4c", 0, 0.1109, 0.25], ["Sc", "8g", 0.2308, 0.3803, 0.25], ["W", "4c", 0, 0.6717, 0.25], ["C", "4c", 0, 0.8733, 0.25], ["C", "8g", 0.2257, 0.6215, 0.25]]}}, "notes_on_the_results": {"notes": ["Through its 5 C, Sc1 shares edges with 8 Sc, and corners with 4 Sc (Sc–C–Sc 83 to 174°) and 5 W. Through its 5 C, Sc2 shares edges with 7 Sc and 1 W, and corners with 6 Sc (Sc–C–Sc 83 to 177°) and 3 W. Through its 3 C, W shares edges with 2 Sc, and corners with 11 Sc.", "No lower state came from starting with parallel or opposed spins."]}, "run_times": {"relaxation_and_ground_state": ["The learned potential PET-MAD, first guess at the structure, which DFT may not use (14 atoms): 13 s on 4 vCPUs (Intel Xeon).", "r²SCAN single point, 8 runs (14 atoms): from 12 s (160 k-points, light settings) to 53 s (160 k-points, spin-polarised, light settings) on 4 vCPUs (AMD EPYC), summing to 3.6 min.", "r²SCAN single point, 3 runs: from 9 s (14 atoms, 432 k-points) to 18 s (28 atoms, 80 k-points, spin-polarised, light settings) on 16 vCPUs (AMD EPYC), summing to 43 s.", "r²SCAN relaxation (14 atoms, 200 k-points, 6 steps): 12 s on 16 vCPUs (AMD EPYC).", "r²SCAN single point with band energies (14 atoms, 216 k-points, bands at 185 k-points): 11 s on 16 vCPUs (AMD EPYC).", "r²SCAN single point with density of states (14 atoms, 90 k-points, 720-point k-mesh for the density of states): 9 s on 16 vCPUs (AMD EPYC).", "r²SCAN+SOC single point with density of states (14 atoms, 90 k-points, 720-point k-mesh for the density of states): 26 s on 16 vCPUs (AMD EPYC).", "Together these used 42 vCPU-minutes."]}}